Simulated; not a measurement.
{"title": "Surface group's replacement, on hydroxylated monoclinic ZrO₂(-111), with 4.5 bridging OH per nm²: aniline replaces a surface OH with NHPh, releasing H₂O", "sort": "surface group's replacement", "process": "Steps of this sort occur in a surface's treatment before or during atomic layer deposition. These molecules and this surface are one of many combinations that were calculated for comparison, and need not be a working process.", "equation": "OH* + aniline → NHPh* + H₂O", "notation": "A star marks what is bound to the surface.", "surface": "hydroxylated monoclinic ZrO₂(-111), with 4.5 bridging OH per nm²", "molecules": ["aniline", "H₂O, water"], "series": [{"series": "on several surfaces: aniline replaces a surface OH with NHPh, releasing H₂O", "what_changes": "the surface", "here": "hydroxylated monoclinic ZrO₂(-111), with 4.5 bridging OH per nm²"}, {"series": "on hydroxylated monoclinic ZrO₂(-111), with 4.5 bridging OH per nm²: HY replaces a surface OH with Y, releasing H₂O", "what_changes": "the molecule HY", "here": "aniline"}], "method": {"slab": "The slab was cut from the bulk crystal, with 3 trilayers, of which the lowest is held. Water was split on it, at places that were sought with the learned potential PET-MAD and ranked in r²SCAN+rVV10. Its back has the same ending, which is held too. The cell has r²SCAN+rVV10's own lattice constants. Every OH bridges two Zr, whereas half of those on the like face of HfO₂ are terminal, so the two differ in their sites as well as their cation. For this record DFT relaxed all but the 45 held atoms of the slab's 126 (Zr₃₆H₁₂O₇₈), in a periodic cell of 11.97 by 12.18 Å at 114° (1.33 nm²) that is 27.5 Å high.", "dft": "Plane-wave PAW DFT in our DFT code, with a cutoff of 540 eV (around which the plane waves fade out), the Γ point alone, Gaussian smearing of 0.01 eV and a dipole correction. Each gas is one molecule in a box, at the same cutoff. Structures were converged on r²SCAN+rVV10's own forces, to 0.03 eV/Å unless a doubt says otherwise, by our optimiser, in which a learned potential only chooses the next point. Each energy is then a single point with a search for lower electronic states, magnetic ones included. The values in HSE06-D3(BJ), rev-vdW-DF2, RPBE and ωB97M-V are such single points on r²SCAN+rVV10's structures, and not those methods' own minima or saddles. RPBE has no dispersion term, so can put a state that dispersion binds, as it does a large adsorbed molecule, far too high.", "search": "Paths were searched with the potential PET-MAD (PET-MAD-S 1.6, learned from r²SCAN without spin), with D3(BJ) added. From 4 choices of reacting atoms it relaxed 224 poses with the bonds half made, tried to climb from 32 of them to saddles, and drove the bonds from 20 other starts, and found 10 paths, repeats included. A second learned potential made 185 further searches for saddles and relaxed 200 poses of the adsorbed gas. 4 of the lowest paths were then tried in DFT. The record gives one that runs downhill from the gas if there is one, and otherwise the lowest, preferring those without side reactions. Each saddle has a negative curvature in DFT, and was followed down on both sides. A lower path, or another reaction altogether, may exist. Any barrier between the gas and the path's start wasn't searched for in DFT.", "zero_point_terms": "They are harmonic, from the vibrations of 18 atoms at and around the reacting bonds, with all the others held. Each is for r²SCAN+rVV10's own states, and needn't suit a method whose value is between others.", "warnings": "The optimiser's points go through the program's interface for dynamics, which can warn of a trajectory's energy whenever the search jumps to an unrelated structure. A real change of electronic state at a given structure shows against its single point, and is then listed as a doubt."}, "known_errors": ["This sort of step hasn't been checked against measurements. Where 17 of our saddles' energies from the gas were set against experiments, mostly for small molecules on silicon and metals, r²SCAN+rVV10 was off by 0.38 eV on average (70% of their mean size), and too low in 16. On the same structures the error was 0.30 eV (55%) in rev-vdW-DF2, 0.28 eV (51%) in RPBE.", "In 97 random steps of this kind, searched with one potential, a second search with twice the tries found a path more than 0.1 eV lower, or one with no barrier, in 16, where barriers averaged 0.9 eV. Three slower ones hadn't ended, and neither search can find a mechanism that wasn't among its routes.", "On our structures, mostly of non-metals, VASP's single points repeated 133 of r²SCAN+rVV10's barriers to 0.008 eV on average (1% of their mean size), and 159 reaction energies to 0.012 eV (1%). A finer k-mesh moved such values by under 0.01 eV on average (under 1%), and by 0.17 eV at most.", "Energies are electronic ones, extrapolated to no smearing, with no zero-point, thermal or entropy terms and no spin–orbit coupling. They hold for this slab and coverage, and the slab's size wasn't varied for this case."], "doubts": ["Some of these results are doubtful; see the notes after them."], "reacting_bonds": {"site_and_mechanism": "in place of an OH bonded to two Zr, with the molecule's hydrogen going straight to the OH", "bonds_to_form": ["H134–O118", "Zr98–N127"], "bonds_to_break": ["N127–H134"], "bonds_free_to_break_or_stay": ["Zr98–O118", "Zr105–O118"]}, "outcome": "One saddle was found on the path. The path's largest rise is from the adsorbed complex to the products apart.", "values": [{"quantity": "barrier"}, {"quantity": "saddle's energy from the gas"}, {"quantity": "reverse barrier"}, {"quantity": "largest rise"}, {"quantity": "adsorption energy", "definition": "The energy of the adsorbed complex less that of the reactants apart. It's negative where the gas binds, before it reacts. Only places near the reacting sites were searched.", "eV": {"r²SCAN+rVV10": -1.43, "HSE06-D3(BJ)": -1.57, "rev-vdW-DF2": -1.25, "RPBE": -0.14, "ωB97M-V": -1.53}, "agreement": "The slab's 4 methods with dispersion agree on the sign, and span 0.32 eV, or 22% of r²SCAN+rVV10's value. RPBE, without dispersion, has the same sign as r²SCAN+rVV10.", "zero_point_term_to_add_eV": {"r²SCAN+rVV10": 0.08}}, {"quantity": "reaction energy"}, {"quantity": "reaction energy before anything leaves"}, {"quantity": "desorption energy of what leaves"}], "notes": ["A separate search over sites and conformers found no product of this equation alone that lies more than 0.05 eV below this path's."], "states": {"about": "All of these are r²SCAN+rVV10's, unless a key names another method. An atom's number is its place in the cell, and a bonded neighbour is any atom within about 1.3 times the sum of the covalent radii, which at a saddle can be a mere contact. Energies count from the surface before the step, with any arriving gas far away. An imaginary wavenumber is from DFT's curvature along a direction that the optimiser's model gave, so its size is a lower limit. Stiff vibrations are the harmonic ones above 1300 cm⁻¹, of the atoms around the reacting bonds alone. A slab's gap and edges are those of the whole thin slab at its k-points, surface states and underside included, so they aren't the material's own. Where a molecule has no bound empty level, its LUMO is a state of its box. The dipole is the whole cell's, and is positive where its positive end is on top.", "in_order": [{"state": "the surface before the step", "is": "a minimum", "lengths_Å": {"Zr98–O118": 2.19, "Zr105–O118": 2.36}, "stiff_vibrations_per_cm": [3776], "bonded_neighbours_Å": {"Zr98": "O109 2.08, O94 2.15, O88 2.16, O118 2.19, O108 2.20, O85 2.21, O76 2.27", "Zr105": "O84 2.07, O85 2.14, O108 2.17, O112 2.18, O115 2.22, O110 2.27, O118 2.36", "O118": "H126 0.96, Zr98 2.19, Zr105 2.36"}, "bader_charges_e": {"Zr98": 2.67, "Zr105": 2.7, "O118": -1.26}, "gap_eV": {"r²SCAN+rVV10": 4.43, "HSE06-D3(BJ)": 5.56}, "band_edges_from_the_vacuum_eV": {"r²SCAN+rVV10": {"highest_filled": -6.52, "lowest_empty": -2.09}, "HSE06-D3(BJ)": {"highest_filled": -7.22, "lowest_empty": -1.67}}, "dipole_e_Å": 0.0}, {"state": "the arriving gas", "is": "a molecule of C₆H₇N", "lengths_Å": {"N127–H134": 1.01}, "bonded_neighbours_Å": {"N127": "H135 1.01, H134 1.01, C128 1.39", "H134": "N127 1.01"}, "bader_charges_e": {"N127": -1.15, "H134": 0.39}, "homo_lumo_gap_eV": {"r²SCAN+rVV10": 4.29, "HSE06-D3(BJ)": 5.05}}, {"state": "the adsorbed complex", "is": "a minimum off the path, the lowest that was found with the gas whole, which may lie at another site", "energy_eV": -1.43, "lengths_Å": {"N127–H134": 1.02, "N127–Zr102": 2.48, "C128–Zr102": 3.25}, "bonded_neighbours_Å": {"Zr102": "O81 2.03, O108 2.06, O96 2.09, O114 2.10, O111 2.26, O88 2.32, N127 2.48", "N127": "H135 1.01, H134 1.02, C128 1.42, Zr102 2.48", "C128": "C129 1.39, C133 1.39, N127 1.42", "H134": "N127 1.02"}, "bader_charges_e": {"Zr102": 2.66, "N127": -1.2, "C128": 0.35, "H134": 0.44, "sum over the atoms from the gas": 0.06}, "gap_eV": {"r²SCAN+rVV10": 4.1, "HSE06-D3(BJ)": 4.96}, "dipole_e_Å": 0.23, "other_bonds_since_the_reactants": "Zr102–N127 formed"}, {"state": "the path's start", "is": "a minimum", "energy_eV": -1.39, "lengths_Å": {"H134–O118": 1.78, "Zr98–N127": 2.48, "N127–H134": 1.04, "Zr98–O118": 3.74, "Zr105–O118": 2.08}}, {"state": "the saddle", "is": "a saddle", "energy_eV": -1.17, "lengths_Å": {"H134–O118": 1.17, "Zr98–N127": 2.34, "N127–H134": 1.36, "Zr98–O118": 3.53, "Zr105–O118": 2.23}, "angles_deg": {"N127–H134–O118": 170, "Zr98–O118–H134": 46, "Zr105–O118–H134": 114, "H134–N127–Zr98": 97, "O118–Zr98–N127": 45}, "imaginary_wavenumber_per_cm": 538, "bonded_neighbours_Å": {"Zr98": "O109 2.08, O88 2.12, O94 2.14, O108 2.17, O85 2.20, O76 2.26, N127 2.34", "Zr105": "O84 2.08, O110 2.16, O85 2.17, O115 2.21, O112 2.22, O118 2.23, O108 2.26", "O118": "H126 0.96, H134 1.17, Zr105 2.23", "N127": "H135 1.02, C128 1.40, Zr98 2.34", "H134": "O118 1.17"}, "bader_charges_e": {"Zr98": 2.65, "Zr105": 2.71, "O118": -1.24, "N127": -1.27, "H134": 0.59}, "gap_eV": {"r²SCAN+rVV10": 3.51, "HSE06-D3(BJ)": 4.33}, "dipole_e_Å": 0.04}, {"state": "the path's end", "is": "a minimum", "energy_eV": -1.19, "lengths_Å": {"H134–O118": 1.03, "Zr98–N127": 2.28, "N127–H134": 1.65, "Zr98–O118": 3.65, "Zr105–O118": 2.3}, "bonded_neighbours_Å": {"Zr98": "O109 2.08, O88 2.12, O94 2.14, O108 2.18, O85 2.21, O76 2.29, N127 2.28", "Zr105": "O84 2.04, O110 2.15, O85 2.16, O115 2.21, O112 2.23, O108 2.24, O118 2.30", "O118": "H126 0.97, H134 1.03, Zr105 2.30", "N127": "H135 1.02, C128 1.39, Zr98 2.28", "H134": "O118 1.03"}, "bader_charges_e": {"Zr98": 2.65, "Zr105": 2.71, "O118": -1.24, "N127": -1.28, "H134": 0.62}, "gap_eV": {"r²SCAN+rVV10": 3.29, "HSE06-D3(BJ)": 4.08}, "dipole_e_Å": 0.02}, {"state": "the surface after the step", "is": "a minimum", "lengths_Å": {"Zr98–N127": 2.17}, "bonded_neighbours_Å": {"Zr98": "O109 2.09, O88 2.13, O94 2.14, O85 2.21, O108 2.23, O76 2.35, N127 2.17", "Zr105": "O84 1.97, O85 2.15, O108 2.16, O110 2.19, O112 2.19, O115 2.20", "N127": "H135 1.02, C128 1.38, Zr98 2.17"}, "bader_charges_e": {"Zr98": 2.63, "Zr105": 2.67, "N127": -1.3}, "gap_eV": {"r²SCAN+rVV10": 3.0, "HSE06-D3(BJ)": 3.79}, "band_edges_from_the_vacuum_eV": {"r²SCAN+rVV10": {"highest_filled": -5.14, "lowest_empty": -2.14}, "HSE06-D3(BJ)": {"highest_filled": -5.53, "lowest_empty": -1.74}}, "dipole_e_Å": 0.0, "other_bonds_since_the_reactants": "Zr100–C133 formed"}, {"state": "the leaving gas", "is": "a molecule of H₂O", "lengths_Å": {"H134–O118": 0.96}, "stiff_vibrations_per_cm": [1641, 3812, 3913], "bonded_neighbours_Å": {"O118": "H134 0.96, H126 0.96", "H134": "O118 0.96"}, "bader_charges_e": {"O118": -1.14, "H134": 0.57}, "homo_lumo_gap_eV": {"r²SCAN+rVV10": 7.22, "HSE06-D3(BJ)": 7.97}}]}, "structures": {"about": "Positions in Å of the reacting groups and the atoms that hold them, with the vacuum along +z. The slab is periodic in its plane, so two bonded atoms may be printed a cell apart. The minima and saddles are r²SCAN+rVV10's.", "the path's start": "O76 -4.00 9.41 12.10; O84 0.46 10.16 13.22; O85 -2.34 11.04 13.52; O88 -3.22 7.44 13.65; O94 -4.68 11.26 14.43; Zr98 -3.58 9.43 14.27; Zr105 -0.60 11.02 14.87; O108 -1.61 8.95 14.96; O109 -5.54 8.81 14.63; O110 0.85 12.61 14.84; O112 -1.68 12.93 15.11; O115 1.15 9.94 15.71; O118 -1.31 10.93 16.82; H126 -1.45 11.84 17.12; N127 -3.68 9.50 16.75; C128 -4.94 9.72 17.36; C129 -5.61 8.67 17.98; C130 -6.90 8.84 18.47; C131 -7.54 10.07 18.35; C132 -6.87 11.13 17.76; C133 -5.58 10.96 17.26; H134 -2.94 10.22 16.92; H135 -3.26 8.64 17.06; H136 -5.12 7.71 18.11; H137 -7.41 8.00 18.94; H138 -8.55 10.20 18.73; H139 -7.34 12.10 17.66; H140 -5.06 11.81 16.81", "the path's end": "O76 -3.99 9.41 12.07; O84 0.46 10.21 13.20; O85 -2.32 11.04 13.51; O88 -3.20 7.46 13.67; O94 -4.69 11.27 14.35; Zr98 -3.59 9.43 14.33; Zr105 -0.57 10.99 14.78; O108 -1.55 8.98 14.95; O109 -5.57 8.82 14.56; O110 0.86 12.60 14.85; O112 -1.67 12.90 15.13; O115 1.13 9.94 15.73; O118 -1.48 10.94 16.89; H126 -1.74 11.86 17.03; N127 -3.71 9.50 16.61; C128 -4.93 9.66 17.25; C129 -5.54 8.63 17.99; C130 -6.81 8.78 18.53; C131 -7.52 9.96 18.37; C132 -6.92 11.01 17.69; C133 -5.65 10.87 17.13; H134 -2.36 10.42 16.88; H135 -3.25 8.65 16.95; H136 -5.00 7.70 18.15; H137 -7.25 7.95 19.08; H138 -8.51 10.07 18.80; H139 -7.43 11.97 17.58; H140 -5.18 11.73 16.66"}, "notes_on_the_results": {"doubts": ["The old group bridged, but at the path's end N127 has no bond to Zr105. ", "In the adsorbed complex, from which the barrier counts, the gas is bonded to Zr102 and not to the reacting site. It binds there by 1.43 eV in r²SCAN+rVV10, so much of that value may be its release, and not the reaction's own barrier."]}, "run_times": ["search for the step's paths with the learned potential PET-MAD and D3(BJ) (140 atoms): 7,155 s on 16 vCPUs (AMD EPYC).", "first guesses at the step's saddles with the learned potential PET-MAD and D3(BJ) (140 atoms): 353 s on 16 vCPUs (Intel Xeon).", "searches for saddles and their ends with a learned potential, and not DFT, 3 runs (140 atoms): 41 to 608 s each on one shared H100.", "turning groups about their bonds, with no energies: 2 s on 4 vCPUs (Intel Xeon).", "relaxations with a learned potential, and not DFT, 2 runs (137 to 140 atoms): 42 to 64 s each on one shared H100.", "checks of the proposed structures with the learned potential PET-MAD and D3(BJ), 2 runs (140 atoms): 55 to 352 s each on 8 vCPUs (AMD EPYC).", "r²SCAN+rVV10 relaxation in our DFT code, with the learned potential PET-MAD choosing the steps, 12 runs (126 to 140 atoms): 38 to 531 s each on 16 vCPUs (AMD EPYC, AMD EPYC 9755, Intel Xeon).", "r²SCAN+rVV10 single point in our DFT code, with a search for lower electronic states, 15 runs (126 to 140 atoms): 76 to 779 s each on 16 vCPUs (AMD EPYC, AMD EPYC 9755, Intel Xeon, Intel Xeon Platinum 8488C).", "r²SCAN+rVV10 relaxation of a molecule in our DFT code, with the learned potential PET-MAD choosing the steps, 2 runs (3 to 14 atoms): 18 to 38 s each on 8 vCPUs (AMD EPYC, AMD EPYC 9755).", "r²SCAN+rVV10 single point of a molecule in our DFT code, with a search for lower electronic states, 2 runs (3 to 14 atoms): 43 to 66 s each on 8 vCPUs (AMD EPYC, Intel Xeon).", "r²SCAN+rVV10 search for saddles and their ends in our DFT code, with the learned potential PET-MAD choosing the steps (140 atoms): 5,222 s on 16 vCPUs (Intel Xeon).", "search for the lowest product with the learned potential PET-MAD and D3(BJ) (140 atoms): 803 s on 16 vCPUs (AMD EPYC).", "rev-vdW-DF2 single point of a molecule in our DFT code, with a search for lower electronic states, 2 runs (3 to 14 atoms): 28 to 34 s each on 8 vCPUs (AMD EPYC, Intel Xeon).", "RPBE single point of a molecule in our DFT code, with a search for lower electronic states, 2 runs (3 to 14 atoms): 19 to 24 s each on 8 vCPUs (AMD EPYC, Intel Xeon).", "HSE06-D3(BJ) single point of a molecule in our DFT code, with a search for lower electronic states, 2 runs (3 to 14 atoms): 34 to 44 s each on 8 vCPUs (AMD EPYC, Intel Xeon).", "ωB97M-V single point of a molecule in our DFT code, with a search for lower electronic states, 2 runs (3 to 14 atoms): 115 to 121 s each on 8 vCPUs (AMD EPYC, Intel Xeon).", "rev-vdW-DF2 single point in our DFT code, with a search for lower electronic states (126 atoms): 55 s on 16 vCPUs (AMD EPYC).", "RPBE single point in our DFT code, with a search for lower electronic states (126 atoms): 30 s on 16 vCPUs (AMD EPYC).", "HSE06-D3(BJ) single point in our DFT code, with a search for lower electronic states (126 atoms): 22 s on one H200.", "ωB97M-V single point in our DFT code, with a search for lower electronic states (126 atoms): 45 s on one H200.", "rev-vdW-DF2 single points on 4 structures in our DFT code, with a search for lower electronic states (140 atoms): 207 s on 16 vCPUs (AMD EPYC).", "RPBE single points on 4 structures in our DFT code, with a search for lower electronic states (140 atoms): 204 s on 16 vCPUs (Intel Xeon).", "HSE06-D3(BJ) single points on 4 structures in our DFT code, with a search for lower electronic states (140 atoms): 1,712 s on 16 vCPUs (AMD EPYC).", "ωB97M-V single points on 4 structures in our DFT code, with a search for lower electronic states (140 atoms): 4,896 s on 16 vCPUs (AMD EPYC).", "r²SCAN+rVV10 force constants by finite differences in our DFT code, 5 runs (126 to 140 atoms): 178 to 2,116 s each on 16 vCPUs (AMD EPYC, Intel Xeon).", "r²SCAN+rVV10 force constants by finite differences in our DFT code, 2 runs (3 to 14 atoms): 113 to 548 s each on 8 vCPUs (Intel Xeon)."]}